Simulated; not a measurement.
{"formula": "BaBi2O4", "space_group": "R-3m", "property": "spin–orbit splittings at the band edges", "method": {"name": "r²SCAN with spin–orbit coupling", "program": "dft", "known_error": "In our tests on 11 semiconductors with no atom heavier than tellurium, r²SCAN's split-off energies were typically 5% under the measured ones (in Carrier and Wei, arXiv:cond-mat/0403409), while its gaps are usually too narrow, and its spin splittings have had only one test against measurement (Sakano et al., arXiv:1205.3005)."}, "notes": ["The bands, and so the gap, were made self-consistent with spin–orbit coupling, with no atom moved.", "The crystal has an inversion, which with time reversal keeps every level twofold, so no band's spins are split.", "Coordinates of k are in the reciprocal axes of the conventional cell.", "The remaining notes are on the crystal's structure and ground state.", "Without spin–orbit coupling, a wide gap in r²SCAN+rVV10 of an oxide of Bi is typically within about 10% of the measured edge of absorption."], "values": {"r²SCAN_gap_without_the_coupling_eV": 2.59, "r²SCAN_gap_with_the_coupling_eV": 2.5, "valence_top_at": "near k = (0.33, 0.33, 0.33)", "conduction_bottom_at": "zone-boundary point k = (0, 0.5, 1)", "valence_spin_splitting_meV": 0, "valence_spin_splitting_coefficient_α_eV_Å": 0, "conduction_spin_splitting_meV": 0, "conduction_spin_splitting_coefficient_α_eV_Å": 0}, "structure": {"cell": {"a": 4.024, "c": 30.299}, "sites": [["Ba", "3a", 0, 0, 0], ["Bi", "6c", 0, 0, 0.2242], ["O", "6c", 0, 0, 0.1093], ["O", "6c", 0, 0, 0.2907]], "relaxed_in": "r²SCAN+rVV10", "starting_structure": "a calculated one from the Alexandria database"}, "ground_state": {"method": "r²SCAN+rVV10", "program": "dft", "energy_above_hull_meV_per_atom": 96, "magnetic_order": "none"}, "notes_on_the_results": {"notes": ["Without the coupling, neither edge is a threefold level that lies clear of the other bands, so no split-off energy is given.", "The remaining notes are on the crystal's structure and ground state.", "The crystal lies 96 meV per atom above another structure of this formula, one built by analogy with a form of SrBi₂O₄, in space group C2/m."]}, "run_times": {"this_property": ["r²SCAN single point, 2 runs (7 atoms): 5 s (100 k-points) and 7 s (338 k-points) on 4 vCPUs (AMD EPYC).", "r²SCAN single point with band energies, 2 runs (7 atoms, 100 k-points): 6 s (bands at 12 k-points) and 8 s (bands at 61 k-points) on 4 vCPUs (AMD EPYC).", "r²SCAN+SOC single point with band energies (7 atoms, 100 k-points, with a search for the band edges over many further k-points): 13 s on 16 vCPUs (AMD EPYC).", "Together these used 5.2 vCPU-minutes."]}}